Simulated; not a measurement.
{"formula": "SrMg3SiN4", "space_group": "I4_1/a", "property": "relaxed structure and ground state", "method": {"name": "r²SCAN", "program": "ABINIT 10.8.3", "in_general": "The crystal is relaxed with density functional theory in ABINIT, a plane-wave PAW code, using r²SCAN, a meta-GGA functional, with spin. DFT starts from a learned potential's guess (PET-MAD or PET-OMat) where that lies near the starting structure, and from the starting structure too where the guess goes far. A few collinear magnetic orders are tried wherever a moment survives, and the relaxation keeps the starting symmetry unless such an order lowers it. All this is at 0 K, for perfectly ordered crystals, without zero-point energy, spin–orbit coupling, a Hubbard U or long-range dispersion forces. ABINIT's PAW files are the JTH set, which was made with PBE.", "caveats": ["With this program's PAW files, the formation energies of some oxides, nitrides and fluorides lay 0.04 to 0.07 eV per atom from another program's in tests."]}, "structure": {"origin_choice": 2, "cell": {"a": 11.543, "c": 13.571}, "sites": [["Sr", "16f", 0.2391, 0.0121, 0.3257], ["Mg", "16f", 0.0026, 0.3894, 0.8206], ["Mg", "16f", 0.0213, 0.4105, 0.5603], ["Mg", "16f", 0.0266, 0.4044, 0.0621], ["Si", "16f", 0.0362, 0.4273, 0.3062], ["N", "16f", 0.0429, 0.0964, 0.4165], ["N", "16f", 0.0527, 0.0763, 0.2004], ["N", "16f", 0.0808, 0.0746, 0.6855], ["N", "16f", 0.094, 0.086, 0.9489]], "relaxed_in": "r²SCAN", "starting_structure": "a measured one from the Crystallography Open Database", "before_relaxation": {"space_group": "I4_1/a", "origin_choice": 2, "cell": {"a": 11.495, "c": 13.512}, "sites": [["Sr", "16f", 0.2409, 0.0068, 0.3196], ["Mg", "16f", 0.0063, 0.3931, 0.8193], ["Mg", "16f", 0.0213, 0.4104, 0.5607], ["Mg", "16f", 0.0249, 0.4056, 0.0623], ["Si", "16f", 0.0331, 0.4247, 0.3075], ["N", "16f", 0.0473, 0.0947, 0.4196], ["N", "16f", 0.0554, 0.0783, 0.1985], ["N", "16f", 0.0786, 0.0765, 0.6862], ["N", "16f", 0.0904, 0.0852, 0.9469]]}}, "values": {"volume_Å3_per_atom": 12.56, "density_g_per_cm3": 3.59, "formation_energy_eV_per_atom": -1.172, "band_gap_eV": 3.09, "least_direct_gap_eV": 3.42, "magnetic_order": "none"}, "measured": ["Measured at an unlisted temperature: a = 11.495 Å and c = 13.512 Å (Schmiechen et al., Chemistry of Materials, 2014; COD 4001936). The relaxed volume is 1.3% larger. In the measured cell, the relaxed fractional coordinates put every atom within 0.11 Å of its measured place."], "notes_on_the_results": {"notes": ["Relaxed SrMg₃SiN₄: space group I4_1/a, 72 atoms in the primitive cell, 12.56 Å³ per atom, 3.59 g/cm³", "Neighbours: Sr has 8 N (7 at 2.64 to 2.99 and 1 at 3.47 Å), 7 Mg at 3.18 to 3.40 Å, 3 Si (1 at 3.21, 1 at 3.23 and 1 at 3.26 Å) and 2 Sr at 3.40 Å [2 more N at 3.71 to 3.73 Å]. Mg1 has 5 N (4 at 2.08 to 2.25 and 1 at 2.78 Å) and 1 Si at 2.76 Å. Mg2 has 4 N at 2.00 to 2.18 Å [MgN₄, with angles of 82 to 125°]. Mg3 has 4 N at 2.07 to 2.24 Å [MgN₄, with angles of 96 to 121°]. Si has 4 N (1 at 1.76, 1 at 1.77 and 2 at 1.78 Å) [SiN₄ tetrahedron, angles 104 to 116°]. N1 has 1 Si at 1.78 Å, 4 Mg (3 at 2.08 to 2.18 and 1 at 2.78 Å) and 2 Sr at 2.76 and 3.47 Å. N2, N3 and N4 have 1 Si at 1.76 to 1.78 Å, 3 Mg at 2.00 to 2.25 Å and 2 Sr at 2.64 to 2.99 Å. The shortest Mg–Mg distance is 2.68 Å and Mg–Si 2.69 Å.", "Formation energy: −1.172 eV per atom, from fcc Sr (space group Fm-3m, ferromagnetic in r²SCAN, unlike the real metal; the moments lower it by about 8 meV per atom), hcp Mg (space group P6_3/mmc), Si (space group Fd-3m) and N₂ molecules.", "Magnetism: no moments survive from a start with parallel spins.", "Band gap (r²SCAN): 3.09 eV, indirect, from a point near k = (0, 0, 0.83) to Γ. The least direct gap is 3.42 eV, at Γ. Here k is in the reciprocal axes of the conventional cell."]}, "run_times": {"this_calculation": ["The learned potential PET-MAD, first guess at the structure, which DFT may not use (72 atoms): 14 s on 4 vCPUs (AMD EPYC).", "ABINIT, r²SCAN single point, 2 runs (72 atoms): 26 min (2×2×2 k-mesh, spin-polarised, light settings) and 30 min (3×3×3 k-mesh) on 16 vCPUs (AMD EPYC).", "The learned potential PET-OMat, finite-difference Hessian to precondition DFT's relaxation (72 atoms): 14 s on 4 vCPUs (Intel Xeon).", "ABINIT, r²SCAN relaxation (72 atoms, 2×2×2 k-mesh, 4 steps): 55 min on 16 vCPUs (AMD EPYC).", "ABINIT, r²SCAN single point with band energies (72 atoms, 16 k-points, bands at 36 k-points): 73 min on 16 vCPUs (AMD EPYC).", "Together these used 49 vCPU-hours."]}}